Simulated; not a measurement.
{"formula": "NiCl2·2H2O", "space_group": "C2/m", "property": "effective masses", "method": {"name": "r²SCAN+U+rVV10 without spin–orbit coupling or phonons, as the bare bands' conductivity masses, averaged over each edge's carriers at 300 K", "program": "The DFT code and BoltzTraP2 26.3.1", "known_error": "We have no test on magnets, whose masses depend strongly on the functional and the U."}, "notes": ["A carrier's mass is the harmonic mean over directions.", "The distance to the next band is the least at one k-point, among the states within 0.1 eV of the edge.", "The moments are held in their order, which a real crystal may have lost at 300 K. Another order, even of nearly the same energy, can halve or double a heavy mass.", "Values are capped at 50 mₑ. A heavier mass is only rough, and the interpolation's noise can make it far too light.", "These masses can depend strongly on the U, and with the same U two codes differed by a quarter in one of our tests. Real carriers in such a crystal may hop as small polarons, which are left out.", "The remaining notes are on the crystal's structure and ground state.", "In our tests on oxides of divalent Mn or Ni, the gap in r²SCAN with a U was mostly too narrow, by up to 1.8 eV.", "r²SCAN+U+rVV10 can choose the wrong magnetic order, or give one to a crystal that really has none."], "values": {"electron_mass_mₑ": 2.8, "electron_masses_by_direction_mₑ": {"at 2° from c": 1.5, "at 2° from the normal to the bc plane": 2.7, "along b": "over 50"}, "electron_density_of_states_mass_mₑ": 6.7, "effective_density_of_conduction_states_at_300_K_per_cm3": 4.3e+20, "distance_to_the_next_conduction_band_of_its_spin_eV": 0.55, "hole_mass_mₑ": 1.5, "hole_masses_by_direction_mₑ": {"along c": 0.52, "normal to the bc plane": "over 50", "along b": "over 50"}, "hole_density_of_states_mass_mₑ": 6.5, "effective_density_of_valence_states_at_300_K_per_cm3": 4.2e+20, "distance_to_the_next_valence_band_of_its_spin_eV": 0.41}, "structure": {"cell": {"a": 7.004, "b": 8.559, "c": 3.481, "beta": 97.37}, "sites": [["Ni", "2a", 0, 0, 0], ["O", "4g", 0, 0.2362, 0], ["H", "8j", 0.0871, 0.3028, 0.1674], ["Cl", "4i", 0.241, 0, 0.5527]], "relaxed_in": "r²SCAN+U+rVV10 (U = 2.4 eV on Ni)", "starting_structure": "a calculated one from the Open Quantum Materials Database"}, "ground_state": {"method": "r²SCAN+U+rVV10", "program": "dft", "energy_above_hull_meV_per_atom": 3, "magnetic_order": "antiferromagnetic"}, "notes_on_the_results": {"notes": ["Electrons: 1.46 mₑ at 2° from c, 2.72 at 2° from the normal to the bc plane and 1800 along b, with a harmonic mean of 2.85. Their density-of-states mass, with all bands and valleys, is 6.68 mₑ. At the edge's own wavevector, the next band of its spin lies 0.73 eV higher. Among the states within 0.1 eV of the edge, that vertical distance falls to about 0.55 eV.", "Holes: 0.52 mₑ along c, 65 normal to the bc plane and 1100 along b, with a harmonic mean of 1.54. Their density-of-states mass, with all bands and valleys, is 6.51 mₑ. At the edge's own wavevector, the next band of its spin lies 0.50 eV lower. Among the states within 0.1 eV of the edge, that vertical distance falls to about 0.41 eV.", "The magnetic cell is twice as large as the crystal's primitive cell. That folds the bands, so the next band can be the same one, brought from another wavevector."]}, "run_times": {"this_property": ["r²SCAN+U+rVV10 single point with band energies, 5 runs (18 atoms, 192 k-points, spin-polarised): from 17 s (bands at 286 k-points) to 29 s (bands at 320 k-points) on 16 vCPUs (Intel Xeon), summing to 2.0 min.", "BoltzTraP2, band interpolation and Boltzmann transport (18 atoms, 6 bands, 578 irreducible k-points): 7 s on 4 vCPUs (AMD EPYC).", "Together these used 33 vCPU-minutes."]}}